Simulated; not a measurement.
{"formula": "Sr3In9Sn2", "space_group": "Immm", "property": "Mössbauer parameters", "of": {"nucleus": "119Sn"}, "method": {"name": "r²SCAN", "program": "dft", "known_error": "In our tests its isomer shifts missed 27 measured ones by 0.12 mm/s on average, and its splittings were typically a quarter off, and too large for tin(II)."}, "notes": ["The parameters are for atoms at rest. Velocities are for the γ ray of 23.87 keV. The splitting has the sign of eQVzz, for the excited level's tabulated quadrupole moment Q of −132 mb (Stone, IAEA, INDC(NDS)-0833, 2021).", "The isomer shift is against CaSnO₃ or SnO₂, from the density at the nucleus by a straight line that is fitted to the measured shifts of 27 sites. How well it ranks similar crystals hasn't been tested.", "Spin–orbit coupling is left out, which can move the gradients at and beside In and Sn. In our tests it moved some heavy elements' by next to nothing, and Bi's in Bi₂Se₃ by over half.", "The remaining notes are on the crystal's structure and ground state.", "r²SCAN puts grey tin, the reference for Sn, about 0.1 eV per atom too far below white tin, the metal (against the real difference in Mehl et al., arXiv:2010.07168). So a metal's formation energy can be about 0.1 eV too high for each Sn atom, as our fit to measured intermetallics also finds, with a wide scatter. That changes its energy above the hull only where elemental Sn is a competing phase."], "structure": {"cell": {"a": 4.936, "b": 11.291, "c": 14.539}, "sites": [["Sr", "2a", 0, 0, 0], ["Sr", "4i", 0, 0, 0.3154], ["In", "2d", 0.5, 0, 0.5], ["In", "8l", 0, 0.2738, 0.1471], ["In", "8l", 0, 0.374, 0.3374], ["Sn", "4h", 0, 0.209, 0.5]], "relaxed_in": "r²SCAN", "starting_structure": "a calculated one from the Alexandria database"}, "values": {"sites": {"Sn": {"isomer_shift_mm_per_s": 2.57, "quadrupole_splitting_mm_per_s": 0.82, "Vzz_1e21_V_per_m2": -9.51, "asymmetry": 0.46, "Vzz_axis": "along b"}}}, "ground_state": {"method": "r²SCAN", "program": "dft", "energy_above_hull_meV_per_atom": 33, "magnetic_order": "none"}, "notes_on_the_results": {"notes": ["By Löwdin's projections, Sn's valence shell holds 1.45 s and 2.48 p electrons, of which the p orbital along the axis of Vzz holds 0.92 electrons, and the two across it 0.78 each on average. These counts move charge from anions to cations, so they compare only between sites with like neighbours, and to about 0.03 electron. In our tests an imbalance of under 0.2 electron followed the gradient poorly. In a few test crystals an s electron was worth about +3.6 mm/s of shift, and a p electron −0.4."]}, "run_times": {"this_property": ["r²SCAN single point with electric field gradients, 2 runs (14 atoms): 15 s (288 k-points) and 16 s (432 k-points) on 16 vCPUs (Intel Xeon).", "r²SCAN single point (14 atoms, 288 k-points): 13 s on 16 vCPUs (AMD EPYC).", "Together these used 12 vCPU-minutes."]}}